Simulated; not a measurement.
{"formula": "Na2Co(NO3)4", "space_group": "P2_1/c", "property": "effective masses", "method": {"name": "r²SCAN+U without spin–orbit coupling or phonons, as the bare bands' conductivity masses, averaged over each edge's carriers at 300 K", "program": "The DFT code and BoltzTraP2 26.3.1"}, "notes": ["A carrier's mass is the harmonic mean over directions.", "The distance to the next band is the least at one k-point, among the states within 0.1 eV of the edge.", "A density-of-states mass is that of one band with both spins which would hold as many carriers.", "The moments are held in their order, which a real crystal may have lost at 300 K. Another order, even of nearly the same energy, can halve or double a heavy mass.", "Values are capped at 50 mₑ. A heavier mass is only rough, and the interpolation's noise can make it far too light.", "These masses can depend strongly on the U, and with the same U two codes differed by a quarter in one of our tests. Real carriers in such a crystal may hop as small polarons, which are left out.", "The remaining notes are on the crystal's structure and ground state.", "In our tests on oxides, the gap in r²SCAN with a U missed measured ones by 0.5 eV on average, and was about as often too wide as too narrow.", "r²SCAN+U can choose the wrong magnetic order, or give one to a crystal that really has none."], "caution": "Some of these results are doubtful; see the notes after them.", "structure": {"cell": {"a": 10.651, "b": 7.686, "c": 15.487, "beta": 130.52}, "sites": [["Na", "4e", 0.1326, 0.1732, 0.1725], ["Na", "4e", 0.3332, 0.6605, 0.337], ["Co", "4e", 0.2719, 0.557, 0.0286], ["N", "4e", 0.0525, 0.0439, 0.3118], ["N", "4e", 0.1797, 0.721, 0.6101], ["N", "4e", 0.3439, 0.2307, 0.0944], ["N", "4e", 0.4729, 0.2309, 0.9039], ["O", "4e", 0.029, 0.5273, 0.8749], ["O", "4e", 0.0644, 0.6004, 0.2831], ["O", "4e", 0.1248, 0.6771, 0.5142], ["O", "4e", 0.1607, 0.6364, 0.6686], ["O", "4e", 0.1979, 0.0543, 0.3508], ["O", "4e", 0.2087, 0.2186, 0.5648], ["O", "4e", 0.263, 0.637, 0.1508], ["O", "4e", 0.3812, 0.1291, 0.9008], ["O", "4e", 0.3961, 0.0828, 0.1241], ["O", "4e", 0.3837, 0.7356, 0.0006], ["O", "4e", 0.4287, 0.153, 0.592], ["O", "4e", 0.4336, 0.1936, 0.3184]], "relaxed_in": "r²SCAN+U (U = 2.3 eV on Co)", "starting_structure": "a calculated one from the Materials Project"}, "values": {"electron_mass_mₑ": 21, "electron_masses_by_direction_mₑ": {"along b": 16, "at 16° from the normal to the ab plane": 18, "at 16° from a": 40}, "electron_density_of_states_mass_mₑ": 11, "effective_density_of_conduction_states_at_300_K_per_cm3": 9.1e+20, "conduction_bottom_at": "Γ", "distance_to_the_next_conduction_band_of_its_spin_eV": 0.0, "distance_to_the_conduction_bottom_of_the_other_spin_eV": 0.0, "hole_mass_mₑ": "over 50", "hole_masses_by_direction_mₑ": {"at 2° from a": 24, "along b": "over 50", "at 2° from the normal to the ab plane": "over 50"}, "hole_density_of_states_mass_mₑ": 13, "effective_density_of_valence_states_at_300_K_per_cm3": 1.2e+21, "valence_top_at": "Γ", "distance_to_the_next_valence_band_of_its_spin_eV": 0.0, "distance_to_the_valence_top_of_the_other_spin_eV": 0.17}, "ground_state": {"method": "r²SCAN+U", "program": "dft", "energy_above_hull_meV_per_atom": 0, "magnetic_order": "ferromagnetic", "kind_of_order_is_decided_in_this_method": false}, "notes_on_the_results": {"notes": ["Holes, whose edge lies at Γ: 24.1 mₑ at 2° from a, 260 along b and 370 at 2° from the normal to the ab plane, with a harmonic mean of 62. Their density-of-states mass, that of one band with both spins which would hold as many carriers as all their valleys do, is 13.0 mₑ. At the edge's own wavevector, the next band of its spin lies 0.02 eV lower. Among the states within 0.1 eV of the edge, that vertical distance falls to zero. The other spin's edge lies about 0.17 eV lower.", "HSE06 puts the valence top in the other spin, so the holes' masses may differ from these.", "The remaining notes are on the crystal's structure and ground state.", "The magnetic order is undecided, since the lowest states are too close to rank with confidence."], "on_the_method": {"known_error": "We have no test on magnets or on bands as narrow as its electrons' and holes', whose masses depend strongly on the functional and the U, and whose real carriers often hop as small polarons."}}, "run_times": {"this_property": ["r²SCAN+U single point with band energies, 7 runs (76 atoms, 48 k-points, spin-polarised): from 65 s (bands at 35 k-points) to 11 min (bands at 160 k-points) on 16 vCPUs, summing to 30 min.", "BoltzTraP2, band interpolation and Boltzmann transport (76 atoms, 52 bands, 131 irreducible k-points): 6 s on 4 vCPUs (AMD EPYC).", "Together these used 8.1 vCPU-hours."]}}